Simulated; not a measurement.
{"formula": "YInSe3", "space_group": "P3m1", "property": "band gap", "method": {"name": "HSE06, without phonons or spin–orbit coupling, but for the values that name the coupling", "program": "dft", "known_error": "In our tests on 150 semiconductors to which it gave 1 to 4 eV, HSE06 missed the measured gap by 0.3 eV on average, and was up to about 1 eV too narrow in ionic ones."}, "notes": ["The change that spin–orbit coupling makes to the gap is from HSE06 made self-consistent with it.", "In our tests on 16 gaps under 4 eV, HSE06 with the coupling was 0.2 eV narrower than measured on average, and it can be 1 eV narrower in an ionic crystal."], "values": {"band_gap_eV": 1.45, "gap_type": "direct", "valence_top_at": "Γ", "conduction_bottom_at": "Γ", "least_direct_gap_eV": 1.45, "band_gap_with_spin_orbit_eV": 1.3, "least_direct_gap_with_spin_orbit_eV": 1.3}, "structure": {"cell": {"a": 4.145, "c": 9.659}, "sites": [["Y", "1a", 0, 0, 0], ["In", "1b", "1/3", "2/3", 0.4369], ["Se", "1a", 0, 0, 0.5527], ["Se", "1b", "1/3", "2/3", 0.1744], ["Se", "1c", "2/3", "1/3", 0.8544]], "relaxed_in": "r²SCAN+rVV10", "starting_structure": "a calculated one from the Alexandria database"}, "ground_state": {"method": "r²SCAN+rVV10", "program": "dft", "energy_above_hull_meV_per_atom": 29, "band_gap_eV": 1.02, "magnetic_order": "none"}, "run_times": {"this_property": ["HSE06 single point with band energies (5 atoms, 144 k-points, bands at 1 k-point): 37 s on 16 vCPUs (AMD EPYC).", "r²SCAN+SOC single point with band energies (5 atoms, 50 k-points, with a search for the band edges over many further k-points): 8 s on 16 vCPUs (AMD EPYC).", "HSE06+SOC single point (5 atoms, 144 k-points): 2.0 min on 16 vCPUs (AMD EPYC).", "r²SCAN single point, 2 runs (5 atoms): 8 s (72 k-points) and 10 s (243 k-points) on 4 vCPUs (AMD EPYC).", "r²SCAN single point with band energies, 2 runs (5 atoms, 72 k-points): 7 s (bands at 7 k-points) and 17 s (bands at 68 k-points) on 4 vCPUs (AMD EPYC).", "Together these used 47 vCPU-minutes."]}}